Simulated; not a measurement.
{"formula": "YNiP", "space_group": "P6_3/mmc", "property": "surface energy and work function", "of": {"face": "(1 0 -1 0)", "termination": "0.5 Y (out of 2 Y), with Ni (out of NiP) at 1.12 Å, P (out of NiP) at 2.23 Å, 1.5 Y (out of 2 Y) at 3.35 Å and NiP at 4.47 Å beneath it as cut"}, "method": {"name": "r²SCAN on a slab", "program": "dft", "known_error": "In our r²SCAN tests, work functions were 0.2 eV too low on average and up to 0.7 (37 faces of 16 crystals), and five elements' mean surface energies within 21% of measurement; compounds' are untested."}, "notes": ["The slab has no spin, so any moment that Ni would take up at the face is left out.", "The surface stress is rough: in our test on one face of a metal, it went from 0.8 to 1.9 N/m with the mesh and the thickness.", "The cut isn't flat, but goes round some atoms.", "The cut breaks 19.9 Y–Ni (2.93 to 3.00 Å), 19.9 Y–P (2.95 to 2.98 Å) and 6.6 Ni–P (2.24 Å) bonds per nm², for the two new faces together.", "The slab is bare and stoichiometric. A learned potential (PET-OMat) chose its cut and starting positions, from which r²SCAN relaxed it. A reconstruction may have been missed, and no other thickness was tried."], "structure": {"cell": {"a": 3.87, "c": 15.585}, "sites": [["Y", "2a", 0, 0, 0], ["Y", "2b", 0, 0, 0.25], ["Ni", "4f", "1/3", "2/3", 0.128], ["P", "4f", "1/3", "2/3", 0.6231]], "relaxed_in": "r²SCAN", "starting_structure": "a calculated one from the Materials Project", "slab": {"atoms": 48, "thickness_A": 13.4, "surface_cell": {"a": 3.87, "b": 15.59, "gamma": 90.0}}}, "values": {"surface_energy_J_per_m2": 1.93, "work_function_eV": 2.92, "tensile_surface_stress_averaged_over_directions_N_per_m": -0.6, "outer_atoms_move_out_from_slab_middle_A": {"Y": -0.35}}, "ground_state": {"method": "r²SCAN", "program": "dft", "energy_above_hull_meV_per_atom": 0, "magnetic_order": "none"}, "notes_on_the_results": {"notes": ["Another cut of this face gives 1.98 J/m²."]}, "run_times": {"this_property": ["The learned potential PET-OMat, first guess at the structure, which DFT may not use (12 atoms): 12 s on 4 vCPUs (AMD EPYC).", "The learned potential PET-OMat, screening and relaxations of candidate slabs, 3 runs (at most 112 atoms): from 38 s (1 face) to 2.5 min (14 faces) on 16 vCPUs (AMD EPYC), summing to 4.1 min.", "r²SCAN relaxation in a fixed cell, 5 runs (cell with vacuum): from 11 s (12 atoms, 100 k-points, 5 steps) to 95 s (48 atoms, 30 k-points, 5 steps) on 16 vCPUs (AMD EPYC), summing to 5.3 min.", "r²SCAN single point, 7 runs: from 32 s (12 atoms, 1,120 k-points) to 98 s (48 atoms, 56 k-points, cell with vacuum) on 16 vCPUs (AMD EPYC), summing to 7.8 min.", "r²SCAN single point, 2 runs (12 atoms): 23 s (980 k-points) and 28 s (196 k-points, cell with vacuum) on 4 vCPUs (AMD EPYC).", "Together these used 4.6 vCPU-hours.", "These runs were for 5 cuts of its faces together."]}}